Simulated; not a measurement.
{"formula": "Ba3In2O6", "space_group": "I4/mmm", "property": "point defect", "of": {"defect": "In on Ba's site", "site": ["Ba", "2a", 0, 0, 0]}, "method": {"name": "HSE06 supercell at one k-point, with the atoms held where r²SCAN left them after a search in PBEsol, and corrected for its size", "program": "VASP 6.6.1, with our DFT code for the band gap and the permittivities, and pydefect 0.10.1 for the correction", "known_error": "This sort of defect wasn't checked systematically, but donors' levels deeper than 0.1 eV were 0.3 eV from measured ones on average, and anion vacancies' 0.5 eV."}, "notes": ["Charges from +1 to −1 were calculated, in a supercell of 99 atoms whose images lie 12.6 Å apart. There, at one mean-value k-point, away from Γ, VASP relaxed nine defect structures with PBEsol, and then, with r²SCAN, the best at each charge that the defect held. A relaxation stops, often at its first step in the second functional, once it is predicted to gain under 4 meV more in the first or 8 meV in the second, and that gain is counted. One that runs out of steps may have up to 50 meV left. The size correction (after Kumagai and Oba) uses a static permittivity of 17 to 25 by axis. Of two sites it is on the one that is lowest at a charge of +1, by 0.05 eV in PBEsol. Its other charges were started only there, and on another site its levels may differ.", "A shallow level's depth isn't the hybrid's own, since the model takes its mass and permittivity from the study in r²SCAN.", "The remaining notes are on the crystal's structure and ground state.", "The gap of an oxide of Zn, Cd, In or tetravalent Sn in r²SCAN is often half the real one."], "caution": "Some of these results are doubtful; see the notes after them.", "values": {"host_band_gap_eV": 2.1, "stable_charges": [1, 0], "transition_levels": [{"charges": "+1/0", "above_valence_band_eV": 2.09, "below_conduction_band_eV": 0.01, "kind": "shallow donor"}]}, "structure": {"cell": {"a": 4.203, "c": 21.653}, "sites": [["Ba", "2a", 0, 0, 0], ["Ba", "4e", 0, 0, 0.1831], ["In", "4e", 0, 0, 0.3977], ["O", "4e", 0, 0, 0.3016], ["O", "8g", 0, 0.5, 0.084]], "relaxed_in": "r²SCAN", "starting_structure": "a measured one from the Crystallography Open Database"}, "ground_state": {"method": "r²SCAN", "program": "our DFT code", "energy_above_hull_meV_per_atom": 0, "magnetic_order": "none"}, "notes_on_the_results": {"notes": ["VASP then ran HSE06 on two of the defect's structures and on the perfect cell, with the atoms held. Those are the states that were stable in r²SCAN or might become so, and the hybrid hasn't tested any other charge. The valence-band top is the perfect cell's highest level, moved by r²SCAN's step from its k-point to the true top, and the gap of 2.1 eV is HSE06's by our DFT code.", "As the Fermi level rises through the gap, the defect's charge goes from +1 to 0. (+1/0) is shallow: no deeper state of its electron was found, and a hydrogen-like model with a calculated band mass of 0.37 free-electron masses binds it by roughly 0.01 eV. No negative state was found to be stable in the gap.", "Counting from the valence-band top, the study from r²SCAN's energies, in the same gap, has (+1/0) shallow, about 0.01 eV from the conduction-band bottom by a hydrogen-like model.", "At a charge of +1, it has 8 O at 2.41 to 2.48 Å, where Ba had 8 O at 2.78 Å.", "In HSE06 some of the charge is in a band at a charge of 0, so that state is left out.", "At a charge of −1 the extra electrons spread widely from each of the search's usual starting structures that settled in PBEsol, whose conduction band lies too low. So four distorted starting structures were relaxed again at a k-point where that band lies 0.74 eV higher. None gave a settled structure with those electrons localised in the gap. A DX centre isn't ruled out.", "These further numbers aren't settled. A state at a charge of 0 isn't counted, since some of the charge is in a band. If it is counted, then by HSE06's own states, at +1 and 0, (+1/0) lies 0.07 eV below the conduction-band bottom. The energy of so spread an electron depends on the cell. At its one k-point, the perfect crystal's lowest empty level lies 0.40 eV above the conduction-band bottom, and the electron gains up to 0.08 eV by exchange with itself.", "Places off the site weren't searched at a charge of +1, and so small an ion may lie lower at one. Only the nearest neighbours are listed, so longer bonds may be left out."]}, "run_times": {"this_property": ["Our DFT code, r²SCAN single point (11 atoms, 64 k-points): 6 s on 4 vCPUs (AMD EPYC).", "Our DFT code, HSE06 single point with band energies (11 atoms, 147 k-points, bands at 2 k-points): 84 s on 16 vCPUs (AMD EPYC).", "Our DFT code, r²SCAN single point with band energies (11 atoms, 147 k-points, bands at 4 k-points): 22 s on 4 vCPUs (Intel Xeon).", "Our DFT code, r²SCAN DFPT Γ-point phonons, permittivity and Born charges with their ground state (11 atoms, 100 k-points, further k-points of its own for the field's response): 35 s on 16 vCPUs (AMD EPYC).", "pydefect, finite-size charge corrections, 9 runs: 2 to 3 s each on 4 vCPUs, summing to 21 s.", "Its runs, timed or not, include those on the perfect crystal, and the semilocal search for the defect's structures."]}}